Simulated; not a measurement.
{"formula": "Ag25Bi3O18", "space_group": "P-3", "property": "point defect", "of": {"defect": "interstitial H"}, "method": {"name": "HSE06 supercell at one k-point, with the atoms held where r²SCAN left them after a search in PBEsol, and corrected for its size", "program": "VASP 6.6.1, with our DFT code for the band gap and the permittivities, and pydefect 0.10.1 for the correction", "known_error": "This sort of defect wasn't checked systematically, but donors' levels deeper than 0.1 eV were 0.3 eV from measured ones on average, and anion vacancies' 0.5 eV."}, "notes": ["VASP then ran HSE06 on three of the defect's structures and on the perfect cell, with the atoms held. Those are the states that were stable in r²SCAN or might become so, and the hybrid hasn't tested any other charge. The valence-band top is the perfect cell's highest level, moved by r²SCAN's step from its k-point to the true top, and the gap of 1.1 eV is HSE06's by our DFT code. These values leave out spin–orbit coupling, which hardly changes the ground state's gap.", "Only its likeliest places were calculated, so a lower one may have been missed. Only the nearest neighbours are listed, so longer bonds may be left out.", "The remaining notes are on the crystal's structure and ground state.", "r²SCAN puts Cu's and Ag's filled d levels too high, so such a compound's gap is typically 0.8 to 1.5 eV too narrow, and can close."], "caution": "Some of these results are doubtful; see the notes after them.", "values": {"host_band_gap_eV": 1.1, "stable_charges": null, "transition_levels": [{"charges": "+1/-1", "above_valence_band_eV": null, "below_conduction_band_eV": null}]}, "structure": {"cell": {"a": 11.59, "c": 6.276}, "sites": [["Ag", "1a", 0, 0, 0], ["Ag", "3e", 0.5, 0, 0], ["Ag", "3f", 0.5, 0, 0.5], ["Ag", "6g", 0.0186, 0.2676, 0.1551], ["Ag", "6g", 0.0501, 0.7439, 0.3382], ["Ag", "6g", 0.234, 0.4831, 0.7465], ["Bi", "1b", 0, 0, 0.5], ["Bi", "2d", "1/3", "2/3", 0.2315], ["O", "6g", 0.0756, 0.1715, 0.7032], ["O", "6g", 0.1564, 0.4646, 0.0556], ["O", "6g", 0.1835, 0.6742, 0.4451]], "relaxed_in": "r²SCAN", "starting_structure": "a measured one from the Crystallography Open Database"}, "ground_state": {"method": "r²SCAN", "program": "our DFT code", "energy_above_hull_meV_per_atom": 0, "magnetic_order": "none"}, "notes_on_the_results": {"notes": ["Charges from +1 to −1 were calculated, in a supercell of 92 atoms whose images lie 11.6 Å apart. There, at one mean-value k-point, away from Γ, VASP relaxed 13 defect structures with PBEsol, and then, with r²SCAN, the best at each charge that the defect held. A relaxation stops, often at its first step in the second functional, once it is predicted to gain under 4 meV more in the first or 8 meV in the second, and that gain is counted. One that runs out of steps may have up to 50 meV left. The size correction (after Kumagai and Oba) uses a static permittivity taken as 14.0 to 14.9 by axis. In our DFT code's perturbation theory with r²SCAN a polar vibration is too near zero in frequency to fix the permittivity, and that vibration is taken as real and very soft. That functional gives this crystal a direct gap of only 0.43 eV, so the permittivity is a rough one, from a coarse k-mesh that avoids the points of high symmetry.", "As the Fermi level rises through the gap, the defect's charge seems to go from +1 to −1. (+1/−1) isn't settled: at a charge of 0, not every starting structure settled in the search for a distortion that traps its electron. Whatever that state's energy, the charges +1 and −1 cross 0.97 eV above the valence-band top and 0.12 eV below the conduction-band bottom, so the donor level is at least that deep. The charge of −1 may not be stable at all, since the state at a charge of 0 may lie lower.", "Counting from the valence-band top, the study from r²SCAN's energies, in the same gap, has (+1/−1) unsettled at 0.99 eV.", "At a charge of +1, it has 1 O at 0.98 Å, and 2 Ag atoms have moved 1.1 to 1.3 Å away from it. At a charge of −1, it has 1 O at 0.98 Å, and 2 Ag atoms have moved 1.0 to 1.3 Å away from it.", "Not every starting structure settled in the search for a distortion that traps an electron at a charge of +1, so a lower state at a charge of 0 may have been missed. In r²SCAN the lowest state at a charge of −1 came from the proton's own structure, and lies 1.69 eV below the best from the other starting structures. From +1 to that state the H stays bonded to O, and the highest filled orbital then has its largest share, 9%, on one Bi.", "The remaining notes are on the crystal's structure and ground state.", "The ground state's band edges weren't searched for again with spin–orbit coupling, so its gap with that may be too wide."]}, "run_times": {"this_property": ["Our DFT code, r²SCAN single point (46 atoms, 16 k-points): 36 s on 4 vCPUs (Intel Xeon 6975P-C).", "Our DFT code, HSE06 single point with band energies (46 atoms, 9 k-points, bands at 1 k-point): 2.6 min on 32 vCPUs (AMD EPYC).", "Our DFT code, r²SCAN single point with band energies (46 atoms, 36 k-points, bands at 4 k-points): 46 s on 4 vCPUs (AMD EPYC 9R45).", "Our DFT code, r²SCAN DFPT permittivity and Born charges with their ground state (46 atoms, 16 k-points): 35 min on 16 vCPUs (AMD EPYC).", "Our DFT code, r²SCAN DFPT Γ-point phonons with their ground state (46 atoms, 16 k-points): 11 h on 16 vCPUs (AMD EPYC).", "pydefect, finite-size charge corrections, 17 runs: 2 to 3 s each on 4 vCPUs (AMD EPYC), summing to 40 s.", "Its runs, timed or not, include those on the perfect crystal, and the semilocal search for the defect's structures."]}}